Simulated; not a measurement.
{"formula": "Zr2Fe3Ni", "space_group": "P6_3/mmc", "property": "plasma frequency and Fermi velocity", "method": {"name": "r²SCAN", "program": "The DFT code and BoltzTraP2 26.3.1", "known_error": "In our tests on 28 metals, its plasma frequencies missed the measured ones by 13% in the median and were mostly too high, most of all in the magnets Fe and FeSn, at 1.7 and 2.6 times the measured."}, "notes": ["BoltzTraP2 interpolated the bands from 630 irreducible k-points. The sums over the Fermi surface are at 300 K, without spin–orbit coupling. The plasma frequency is Drude's, unscreened. All electrons are taken to have one mean free path λ, which isn't calculated. Correlations that make electrons heavier are left out.", "These are the figures of the magnetic order that is given, and can change much with that order.", "The remaining notes are on the crystal's structure and ground state.", "r²SCAN puts the magnetic metals Cr, Fe and Co too low in energy beside many of their compounds, so one that has been made can seem unstable, most of all where that element is among its competing phases.", "r²SCAN can give a metal moments that are too large, or that the real one lacks, and can choose the wrong order."], "caution": "The crystal's structure or ground state is in some doubt; see the notes after the results.", "structure": {"cell": {"a": 4.948, "c": 8.241}, "sites": [["Zr", "4f", "1/3", "2/3", 0.0628], ["Fe", "6h", 0.831, 0.662, 0.25], ["Ni", "2a", 0, 0, 0]], "relaxed_in": "r²SCAN", "starting_structure": "a calculated one from the Alexandria database"}, "values": {"plasma_frequency_eV": 1.5, "rms_fermi_velocity_1e5_m_per_s": 1.56, "resistivity_times_mean_free_path_1e-16_ohm_m2": 41.8, "lowest_plasma_frequency_eV": 1.37, "highest_plasma_frequency_eV": 1.74, "resistivity_times_mean_free_path_along_best_axis_1e-16_ohm_m2": 34.0, "resistivity_times_mean_free_path_along_worst_axis_1e-16_ohm_m2": 47.1}, "ground_state": {"method": "r²SCAN", "program": "dft", "energy_above_hull_meV_per_atom": 61, "magnetic_order": "antiferromagnetic", "kind_of_order_is_decided_in_this_method": false}, "notes_on_the_results": {"notes": ["The plasma frequency is 1.37 eV in the ab plane and 1.74 along c, with a root mean square of 1.50. On their own k-mesh, these sums have 0.52 states per eV and atom at the Fermi level.", "The resistivity times λ is 47.1 × 10⁻¹⁶ Ω m² in the ab plane and 34.0 along c, with a harmonic mean of 41.8.", "The remaining notes are on the crystal's structure and ground state.", "The magnetic order is undecided, since the lowest states are too close to rank with confidence."]}, "run_times": {"this_property": ["r²SCAN single point with band energies, 8 runs (12 atoms, 600 k-points, spin-polarised): from 31 s (bands at 56 k-points) to 2.3 min (bands at 315 k-points) on 16 vCPUs, summing to 12 min.", "BoltzTraP2, band interpolation and Boltzmann transport, 4 runs (12 atoms, 14 bands): from 4 s (56 irreducible k-points) to 9 s (630 irreducible k-points) on 4 vCPUs (AMD EPYC), summing to 22 s.", "Together these used 3.1 vCPU-hours."]}}